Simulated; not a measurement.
{"material": "amorphous Si₇₅Ca₂₅ oxynitride with 32% N", "family": "silicate glasses and oxynitrides", "design": {"base": "Si", "second": "Ca", "second_percent": 25, "third": null, "third_percent": 0, "fourth": null, "fourth_percent": 0, "nitrogen": 32}, "nominal_atomic_percent": {"Ca": 9.97, "N": 19.24, "O": 40.89, "Si": 29.9}, "method": "The learned potential PET-MAD-S 1.6 cooled 6 melts of about 100 atoms (starting temperature 3800 to 4300 K) at 83 to 94 K/ps, with its pressure corrected to DFT's, to 45% of their starting temperature, and then to 300 K in a few ps. r²SCAN+rVV10 then relaxed each glass's atoms and volume at 0 K. Springs kept the hot anions from pairing. So fast a quench leaves more disorder than a real glass has, and the composition may really crystallise or unmix. VASP then calculated the cells in r²SCAN+rVV10 at one k-point, without spin. A cell counts as relaxed if no force is over 0.15 eV/Å. A learned potential proposes how the ions follow a strain or a field, and directions in which it slides are pinned. That can leave one cell's modulus a fifth too high. The moduli are Voigt's averages, an upper bound. Neighbours are counted within 1.32 times the cation's usual distance to its three nearest anions, and their means are over the cations. The mean bond length averages each kind of bond's median. The formation energy is from the elements' crystals and molecules, whose runs had their own cutoff and k-meshes, with no correction. The electrons' responses are plain r²SCAN's. The spectrum is of independent electrons on a finer mesh, with the empty bands raised by HSE06's shift. Tauc's line is fitted where α is 30,000 to 200,000 per cm, and no gap is given where it ends well below the cells' lowest transitions. The index is at 633 nm, from ε∞ in a finite field, with that spectrum's dispersion.", "check_against_measurements": {"summary": "Against measurements on dense films and bulk glasses of oxides and oxynitrides, this method's mean error, and its root-mean-square error in a change, were: density 1% low and 5% (45 cases); Young's modulus 18% low and 21% (29 cases); index 1% high and 3% (34 cases); dielectric constant κ 3% low and 37% (76 cases); Tauc gap 13% low and 23% (31 cases, and 1 with no value). Over amorphous materials of all sorts, they were 1% high and 2% for 50 bond lengths, and 1% high and 13% for 53 coordination numbers. No formation energy or thermal conductivity was compared.", "properties": {"density": {"bar": "met", "least_change_taken_as_resolved": "12%"}, "Young's modulus": {"bar": "missed, with an error in a change of 21% (23% among films), against a bar of 11% and 64% for predicting no change", "least_change_taken_as_resolved": "26%"}, "refractive index": {"bar": "missed, with an error in a change of 4.1% among films, against a bar of 3.5% and 19% for predicting no change", "least_change_taken_as_resolved": "7%"}, "dielectric constant κ": {"bar": "missed, with an error in a change of 37% (45% among films), against a bar of 15% and 90% for predicting no change", "least_change_taken_as_resolved": "45%"}, "Tauc gap": {"bar": "missed, with an error in a change of 23%, against a bar of 9% and 39% for predicting no change", "least_change_taken_as_resolved": "26%"}, "mean bond length": {"bar": "missed, with an error in a change of 2.7% among films, against a bar of 2% and 22% for predicting no change", "least_change_taken_as_resolved": "4%"}, "mean coordination number": {"bar": "missed, with an error in a change of 13% (15% among films), against a bar of 10% and 69% for predicting no change", "least_change_taken_as_resolved": "17%"}}}, "density_g_per_cm3": {"mean": 2.752, "standard_error": 0.024, "cells": 6}, "youngs_modulus_gpa": {"mean": 99.376, "standard_error": 6.54, "cells": 6}, "refractive_index": {"mean": 1.725, "standard_error": 0.007, "cells": 4}, "static_dielectric_constant": {"mean": 8.05, "standard_error": 0.07, "cells": 4}, "tauc_gap_ev": {"mean": 5.479, "standard_error": 0.154, "cells": 4}, "mean_coordination": {"mean": 4.492, "standard_error": 0.012, "cells": 6}, "mean_bond_length_angstrom": {"mean": 1.933, "standard_error": 0.005, "cells": 6}, "formation_energy_ev_per_atom": {"mean": -2.428, "standard_error": 0.01, "cells": 6}, "reuss_lower_bound_on_youngs_modulus_gpa": 87.855, "neighbours": {"Ca": {"N": {"number": 1.533, "median_distance_angstrom": 2.502}, "O": {"number": 4.45, "median_distance_angstrom": 2.436}}, "N": {"Ca": {"number": 0.793, "median_distance_angstrom": 2.502}, "Si": {"number": 2.491, "median_distance_angstrom": 1.715}}, "O": {"Ca": {"number": 1.085, "median_distance_angstrom": 2.436}, "Si": {"number": 1.748, "median_distance_angstrom": 1.645}}, "Si": {"N": {"number": 1.606, "median_distance_angstrom": 1.715}, "O": {"number": 2.389, "median_distance_angstrom": 1.645}}}, "spectrum": {"note": "Near and below the gap it includes the defect states that so fast a quench leaves.", "photon_energy_ev": [4.5, 5.0, 5.5, 6.0, 6.5, 7.0, 7.5, 8.0, 8.5], "epsilon_2": [0.006, 0.019, 0.069, 0.157, 0.409, 0.728, 1.197, 1.586, 2.078]}, "notes_on_the_results": {"remarks": ["HSE06's highest filled and lowest empty levels at Γ, which may be a defect's, lie 4.75, 4.33, 4.35, 4.39 eV apart in the cells. It puts the six levels on each side of the gap 1.02 eV further apart, on average, than r²SCAN does.", "Tauc's line is fitted to the cells' mean r²SCAN spectrum of independent electrons, raised by that much, where α is 30,000 to 200,000 cm⁻¹. α first reaches 10,000 cm⁻¹ at 5.50 eV and 100,000 cm⁻¹ at 6.85 eV.", "The cells' own indices are 1.721, 1.735, 1.737, 1.707, and those cells' mean density is 2.769 g/cm³."]}, "run_times": ["melt and quench on the learned potential PET-MAD-S 1.6 (with VASP's single points, to correct its pressure), 6 runs (95 to 103 atoms): 7,524 to 8,215 s each on 4 vCPUs (AMD EPYC).", "r²SCAN+rVV10 relaxation in VASP, 6 runs (95 to 103 atoms): 365 to 679 s each on 16 vCPUs (AMD EPYC).", "r²SCAN response to a field in VASP, 4 runs (95 to 103 atoms): 1,269 to 2,662 s each on 16 vCPUs (AMD EPYC, Intel Xeon).", "r²SCAN+rVV10 force constants in VASP, 4 runs (95 to 103 atoms): 347 to 1,013 s each on 16 vCPUs (AMD EPYC, Intel Xeon).", "r²SCAN+rVV10 elastic constants in VASP, 6 runs (95 to 103 atoms): 556 to 1,451 s each on 16 vCPUs (AMD EPYC, Intel Xeon).", "HSE06 levels in VASP, 4 runs (95 to 103 atoms): 133 to 219 s each on 16 vCPUs (AMD EPYC, Intel Xeon).", "r²SCAN optical spectrum in VASP, 4 runs (95 to 103 atoms): 602 to 961 s each on 16 vCPUs (AMD EPYC)."]}